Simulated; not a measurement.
{"formula": "Nb2Cr3Al", "space_group": "R-3m", "property": "phonon-limited electrical resistivity", "method": {"name": "Harmonic phonons and their coupling to the electrons by linear response in r²SCAN, without spin–orbit coupling, and then the Boltzmann equation, whose result our own script scales to the converged plasma energy", "program": "dft", "known_error": "In our tests it gave 0.35 to 1.6 times the measured resistivities of 37 compounds, and typically 0.85 times."}, "notes": ["The mesh of phonons stands for a supercell 12 Å wide. The electrons' smearing of 0.4 eV, with which the phonons were calculated, can hide a weak charge-density wave. For the sums over the Fermi surface, the phonons and their coupling were interpolated onto a much denser mesh.", "The resistivity that is given without an axis is the inverse of the conductivity's mean over directions, the mean free path is a mean too, and the plasma energy a root mean square.", "In our tests on 20 superconductors, λ in r²SCAN was typically 1.5 times the value inferred from experiment.", "The remaining notes are on the crystal's structure and ground state.", "r²SCAN puts the magnetic metals Cr, Fe and Co too low in energy beside many of their compounds, so one that has been made can seem unstable, most of all where that element is among its competing phases."], "caution": "Some of these results are doubtful; see the notes after them.", "structure": {"cell": {"a": 4.816, "c": 12.647}, "sites": [["Nb", "6c", 0, 0, 0.3778], ["Cr", "9d", 0.5, 0, 0.5], ["Al", "3a", 0, 0, 0]], "relaxed_in": "r²SCAN", "starting_structure": "a calculated one from the Alexandria database"}, "values": {"resistivity_300K_microohm_cm": 19, "resistivity_by_axis_300K_microohm_cm": {"a": 18, "c": 22}, "resistivity_rise_300K_percent_per_K": 0.39, "resistivity_77K_microohm_cm": 2.1, "resistivity_of_8nm_wire_along_best_of_three_axes_300K_microohm_cm": 30, "current_weighted_mean_free_path_300K_nm": 6.7, "drude_lifetime_300K_fs": 14, "electronic_thermal_conductivity_by_wiedemann_franz_300K_W_per_m_K": 39, "plasma_energy_eV": 4.3, "plasma_energy_by_axis_eV": {"a": 4.4, "c": 3.9}, "root_mean_square_fermi_speed_1e6_m_per_s": 0.42, "states_of_both_spins_at_fermi_level_per_eV_per_atom": 0.54, "electron_phonon_coupling_lambda": 0.31, "transport_electron_phonon_coupling": 0.31, "phonon_energy_below_which_half_of_the_transport_coupling_lies_meV": 24, "phonon_energy_below_which_half_of_the_resistivity_at_77K_lies_meV": 20}, "ground_state": {"method": "r²SCAN", "program": "dft", "energy_above_hull_meV_per_atom": 142, "magnetic_order": "none"}, "notes_on_the_results": {"notes": ["In μΩ cm, the resistivity is 1207 times the transport coupling, λ_tr, over the square of the plasma energy in eV, times 0.92 for how fully 300 K excites the phonons, and times 0.99 for the rest: the current favours the states that scatter least, and the bands change within kT of the Fermi level. The rise with temperature and the value at 77 K are by Ziman's formula, which at 77 K lay 10 to 80% above the full Boltzmann equation in our tests.", "The wire is a square one along a, the best of three directions at right angles, whose walls scatter every electron diffusely. Wires in other directions may differ: in our two tests on cubic metals, they gave up to 7% more in NiAl, and about twice as much in ReO₃.", "The mean free path isn't scaled to the converged plasma energy, and its convergence with the mesh for the Fermi surface wasn't checked. With an eighth of the points on the mesh for the Fermi surface, the resistivity comes out within 1%, and the wire's differs by under 1%. The full mesh's density of states is within 3% of the converged one. The phonons' own mesh wasn't refined. At q = (0, 0, 1.5) and q = (0.5, 0, 0.5) in the reciprocal axes of the cell that is given, where a distortion would double the primitive cell, the phonons are merely interpolated, so an instability there could be missed."]}, "run_times": {"this_property": ["r²SCAN single point, 2 runs (6 atoms): 4 s (5×5×5 k-mesh) and 6 s (10×10×10 k-mesh) on 4 vCPUs.", "r²SCAN relaxation (6 atoms, 448 k-points, 4 steps): 5 s on 4 vCPUs (AMD EPYC).", "r²SCAN DFPT electron–phonon coupling with its ground state, Boltzmann resistivity and Eliashberg equations (6 atoms, 432 k-points, 16-point q-mesh, 8,192-point fine k- and q-mesh): 21 min on 60 vCPUs (AMD EPYC).", "Together these used 21 vCPU-hours."]}}